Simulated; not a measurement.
{"formula": "Ba(O2)5", "space_group": "P4/mcc", "property": "a calculation that gave no result", "of": {"calculation": "magnetocrystalline anisotropy", "settings": {"functional": "r2SCAN", "self-consistent": false}}, "method": {"name": "magnetocrystalline anisotropy, for the crystal as relaxed in r²SCAN+rVV10", "program": "dft"}, "notes": ["The remaining notes are on the crystal's structure and ground state.", "Where the moments lie on non-metals, the gap in r²SCAN+rVV10 can be far narrower than a hybrid functional's.", "r²SCAN+rVV10 can choose the wrong magnetic order, or give one to a crystal that really has none."], "caution": "The crystal's structure or ground state is in some doubt; see the notes after the results.", "structure": {"cell": {"a": 5.759, "c": 10.014}, "sites": [["Ba", "2a", 0, 0, 0.25], ["O", "4h", 0.5, 0.5, 0.0601], ["O", "16n", 0.0413, 0.3994, 0.1014]], "relaxed_in": "r²SCAN+rVV10", "starting_structure": "a calculated one from the Materials Project"}, "ground_state": {"method": "r²SCAN+rVV10", "program": "dft", "energy_above_hull_meV_per_atom": 168, "magnetic_order": "ferrimagnetic", "kind_of_order_is_decided_in_this_method": false}, "notes_on_the_results": {"notes": ["The anisotropy is not settled, since the spins' response to spin–orbit coupling could not be solved in second variation. Self-consistent runs, which don't need that response, weren't made.", "The remaining notes are on the crystal's structure and ground state.", "The magnetic order is undecided, since the lowest states are too close to rank with confidence.", "The gap depends on the order: in r²SCAN+rVV10 and on the same k-points, another state, with opposed spins and no net moment, has a gap that is 0.15 eV wider."]}, "run_times": {"this_calculation": ["r²SCAN single point with force-theorem magnetic anisotropy, stopped by an error (22 atoms, 75 k-points, spin-polarised): 28 s on 16 vCPUs (AMD EPYC).", "r²SCAN single point (22 atoms, 75 k-points, spin-polarised): 17 s on 4 vCPUs (AMD EPYC).", "pymatgen, Ewald sums of magnetic dipoles: 1 s on 4 vCPUs (AMD EPYC).", "Together these used 8.7 vCPU-minutes."]}}